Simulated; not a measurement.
{"fragment": "Al(CH3CH(CH2)CH3)3", "formula": "AlC12H27", "covered_by": "I*, 11 in the cell, or 5.4 a nm²", "abbreviations": {"CH3CH(CH2)CH3": "isobutyl, C4H9"}, "face": "Al₃Sc(111)", "about": "Part of a network of reactions for the thermal atomic layer deposition of Al3Sc on itself. The slab was cut from the crystal at rev-vdW-DF2's lattice (a = 4.094 Å), and is 7.3 Å thick, with its lowest 50% of atoms held and Al and Sc outermost. In rev-vdW-DF2 it had the lowest surface energy of 9 endings of 5 low-index faces that aren't polar, each in its smallest cell, at chemical potentials midway between those of the film's equilibria with its two neighbouring solids. In rev-vdW-DF2's tests of this slab with Cl, CO and an adatom, a finer k-mesh than the energies' moved an energy of adsorption by up to 0.03 eV (2.3%), a wider cell (where the site was the same) by 0.04 eV (2.8%), and more held layers by 0.11 eV (7.6%), where the percentages are of those energies' mean size.", "method": "Plane-wave PAW DFT in our DFT code. rev-vdW-DF2 made the structures and vibrations, from starts that learned potentials proposed, and r²SCAN+rVV10, optB88-vdW and RPBE are single points on those structures. optB88-vdW is close kin to rev-vdW-DF2, so their agreement shows little. RPBE has no dispersion, so it binds large fragments too weakly, to the slab and to each other. A star marks what is adsorbed. Energies are electronic, with no zero-point energy unless they say so. PET-MAD ran with D3 dispersion. The slab is Al84Sc28, with its lowest 56 atoms held, in a cell of 2.03 nm² by 27.5 Å, with a dipole correction. Its k-mesh is 2×2 shifted for structures and 2×2 shifted for energies, which are extrapolated from a Gaussian smearing of 0.2 eV. Each energy had a search for lower electronic states. rev-vdW-DF2's also tested for a magnet, and the other methods have spin only where it found one. In a bond or a structure the slab's atoms are marked (s) and the layer's (l), and z is from the slab's highest atom under the layer alone. Atoms count as bonded within 1.22 times the sum of their covalent radii plus 0.1 Å, and hollows of different stacking aren't told apart. Wavenumbers are with the slab held still, so by the reduced mass the stretch of a bond to one of its atoms is too low, by up to about half where that atom is much the lighter. The layer is held still too, so the stretch of a heavy atom's bond to one of its light atoms can be several times too low. The layer's copies are spectators, and whatever the equation names is added to them. Every structure has that same count, which stay whole on the slab but are arranged anew, and its energy is taken against the layer alone, as its own search arranged it, which needn't be the lowest way. What is added can squeeze the spectators into the rest of a small cell, which can cost more than on a wide face at this coverage. Only a metal atom that is added, bare or in a complex, may bond to spectators, and not if one of its ligands is their like. Any other bond to one counts as another species, and so as another step. Whether such a layer would form, or last at a process's temperature, isn't tested here.", "the_layer_alone_in_rev-vdW-DF2": {"copies_by_their_bonds": {"I to 2 Al and 1 Sc": 6, "I to 1 Al and 1 Sc": 5}}, "known_errors": ["Against 9 binding energies of H, O and small molecules on Ru, Rh and Ir, derived from measurements, the mean absolute error was 0.33 eV (29% of the mean size) in rev-vdW-DF2, 0.49 (43%) in r²SCAN+rVV10, 0.33 (29%) in optB88-vdW and 0.29 (25%) in RPBE. In rev-vdW-DF2, all of them were too strong. RPBE's error is mostly that of NH₃ and two alkanes, which it binds too weakly or not at all. In rev-vdW-DF2, 7 differences between them of over 0.2 eV (0.61 on average) were 25% off, and 100% had the right sign. So rev-vdW-DF2 missed our pass mark (0.2 eV and 25%, with differences under 50% off and 85% right in sign). Trends between faces are barely tested. No measured case had a halogen, a precursor or a large ligand, or was on Mo or a compound.", "In all 26 whole reactions that were checked against tabulated enthalpies (of metal halides, carbonyls and RuO₄), all four methods put the way from the gaseous precursor to the film too far uphill, by a mean 1.6 to 1.9 eV a molecule (47% to 57% of the mean size). Their spread doesn't show this error, and how it's shared among the steps is unknown.", "That check is of clean faces. Among spectators only two values were checked, water's binding among O on Ru and CO's barrier to burning among O on Rh (with 0.44 of a layer, against the measured 0.5), and the mean absolute error was 0.18 eV (20% of the mean size) in rev-vdW-DF2, 0.33 (37%) in r²SCAN+rVV10, 0.18 (21%) in optB88-vdW and 0.27 (30%) in RPBE. These are too few for a pass.", "A lower arrangement may exist. A fragment that is no step's reactant has seldom had such a start.", "Of 161 random states and tops on covered faces, a search twice as long from another seed found one lower by over 0.1 eV for 29 (18%), by 1.12 eV at most, and only a higher one for 25. It found one for 1 of the 2 that had none.", "In 14 random cases with no spin in the narrower cells, VASP's r²SCAN+rVV10 gave the saddles' heights over their two ends within 0.008 eV of this program's on average (1.0% of their mean size), and 0.04 eV at worst."], "search": "The learned potential PET-MAD relaxed 56 starts, and then 72 changes to the lowest. The starts brought the free molecule down onto the layer or into a hole in it, or took its poses from the clean face, so a lower form may lie behind a barrier. Another learned potential relaxed the lowest again. DFT relaxed 4 of the proposed structures.", "reaction": "Al(CH3CH(CH2)CH3)3(g) → Al(CH3CH(CH2)CH3)3*", "its_energy_eV": {"covered": {"rev-vdW-DF2": -0.78, "r²SCAN+rVV10": -0.81, "optB88-vdW": -1.06, "RPBE": 0.7, "range": "1.76 eV, 210% of their mean size (0.28 eV without RPBE)", "signs": "differ, but only by RPBE's"}, "clean": {"rev-vdW-DF2": -1.57, "r²SCAN+rVV10": -1.59, "optB88-vdW": -1.68, "RPBE": 0.37}}, "rise_from_the_clean_face_eV": {"rev-vdW-DF2": 0.79, "r²SCAN+rVV10": 0.78, "optB88-vdW": 0.62, "RPBE": 0.33, "range": "0.46 eV, 73% of their mean size (0.17 eV without RPBE)", "signs": "agree"}, "in_rev-vdW-DF2": {"bonded": "it lies clear of the slab; Al to a spectator's I", "bonded_on_the_clean_face": "Al to 1 Al and 1 Sc; C to 1 Sc; H to 1 Sc", "bonds_to_the_slab_Å": "none, and the nearest contact is 3.30 Å", "own_bonds_Å": {"Al1–C2": 2.0, "C2–C5": 1.54, "C5–C7": 1.53, "C5–C11": 1.53, "Al1–C15": 2.0, "C15–C18": 1.54, "C18–C20": 1.53, "C18–C24": 1.53, "Al1–C28": 1.99, "C28–C31": 1.54, "C31–C33": 1.53, "C31–C37": 1.53}, "bader_charge_e": -0.09, "bader_charges_e": {"Al1": 2.21, "C2": -0.65, "C5": 0.09, "C7": 0.02, "C11": 0.02, "C15": -0.65, "C18": 0.09, "C20": 0.02, "C24": 0.01, "C28": -0.66, "C31": 0.09, "C33": 0.02, "C37": 0.02}, "work_function_eV": {"the_layer_alone": 4.62, "with_it": 4.92}, "wavenumbers_cm-1": "25 32 38 47 53 60 62 69 72 79 89 106 116 129 133 187 207 222 235 244 246 258 277 280 294 339 340 372 376 390 404 414 427 555 583 589 637 665 687 796 810 812 893 895 896 927 931 931 933 937 939 982 1000 1009 1029 1049 1055 1138 1140 1144 1145 1157 1160 1183 1187 1189 1294 1298 1299 1303 1304 1306 1335 1341 1341 1357 1360 1362 1384 1386 1393 1425 1427 1430 1430 1436 1437 1442 1446 1446 1448 1452 1454 2856 2864 2866 2868 2876 2891 2899 2908 2913 2913 2915 2916 2921 2923 2926 2968 2974 2975 2975 2978 2980 2981 2986 2988 2996 2996 3004", "to_the_nearest_spectators_Å": ["Al1–I(l) 2.97", "H4–I(l) 3.05", "H8–I(l) 3.19"], "structure_Å": "Al1 0.00 0.00 5.30; C2 1.89 -0.52 4.90; H3 2.03 -1.61 5.03; H4 2.14 -0.31 3.84; C5 2.89 0.21 5.82; H6 2.79 1.30 5.66; C7 4.35 -0.16 5.51; H8 4.59 0.06 4.46; H9 4.51 -1.25 5.66; H10 5.06 0.38 6.15; C11 2.58 -0.07 7.30; H12 3.29 0.43 7.97; H13 2.63 -1.15 7.50; H14 1.57 0.27 7.58; C15 -0.35 1.89 5.87; H16 -0.71 1.73 6.91; H17 0.60 2.44 5.98; C18 -1.36 2.79 5.14; H19 -2.21 2.18 4.78; C20 -1.93 3.88 6.06; H21 -1.12 4.53 6.44; H22 -2.44 3.43 6.93; H23 -2.66 4.51 5.53; C24 -0.72 3.45 3.91; H25 -1.42 4.12 3.39; H26 -0.36 2.70 3.19; H27 0.15 4.06 4.22; C28 -1.37 -1.26 6.02; H29 -1.24 -1.25 7.13; H30 -2.34 -0.75 5.86; C31 -1.47 -2.72 5.55; H32 -1.45 -2.73 4.44; C33 -2.80 -3.35 5.98; H34 -2.88 -4.40 5.65; H35 -3.66 -2.80 5.57; H36 -2.89 -3.34 7.08; C37 -0.30 -3.56 6.05; H38 -0.37 -4.60 5.68; H39 -0.29 -3.60 7.15; H40 0.67 -3.16 5.72; I(l) -1.24 -0.20 2.61; I(l) 2.62 2.25 2.26; I(l) 6.35 1.52 2.23"}, "notes": ["Al(CH3CH(CH2)CH3)3* is bound differently on the clean face (Al to 1 Al and 1 Sc; C to 1 Sc; H to 1 Sc), so the two faces' values are of unlike states."], "run_times": ["a search for a fragment's layers with the learned potential PET-MAD (133 atoms): 2,016 s on 16 vCPUs (AMD EPYC).", "anneals by molecular dynamics, and relaxations with a learned potential, and not DFT (123 atoms): 58 s on one shared H100.", "relaxations with a learned potential, and not DFT, 2 runs (123 to 163 atoms): 1 s each on one shared H100.", "rev-vdW-DF2 relaxation of a slab in our DFT code, 8 runs (123 to 163 atoms): 94 to 1,165 s each on 16 vCPUs (AMD EPYC, Intel Xeon).", "rev-vdW-DF2 single point on a slab in our DFT code, with a search for lower electronic states, 4 runs (123 to 163 atoms): 33 to 271 s each on 16 vCPUs (AMD EPYC, Intel Xeon).", "a search for a fragment's poses with the learned potential PET-MAD (152 atoms): 2,147 s on 16 vCPUs (Intel Xeon).", "a search for a fragment's poses among spectators with the learned potential PET-MAD (163 atoms): 1,959 s on 16 vCPUs (Intel Xeon).", "r²SCAN+rVV10 single point on a slab in our DFT code, with a search for lower electronic states, 2 runs (123 to 163 atoms): 171 to 208 s each on 16 vCPUs (AMD EPYC, Intel Xeon).", "optB88-vdW single point on a slab in our DFT code, with a search for lower electronic states, 2 runs (123 to 163 atoms): 104 to 118 s each on 16 vCPUs (Intel Xeon).", "RPBE single point on a slab in our DFT code, with a search for lower electronic states, 2 runs (123 to 163 atoms): 57 to 82 s each on 16 vCPUs (AMD EPYC, Intel Xeon).", "rev-vdW-DF2 force constants of an adsorbate by finite differences in our DFT code, 7 runs (163 atoms): 998 to 4,748 s each on 16 vCPUs (AMD EPYC, Intel Xeon)."]}